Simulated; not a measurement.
{"formula": "MnIrSb", "space_group": "F-43m", "property": "relaxed structure and formation energy", "method": {"name": "r²SCAN", "program": "dft", "known_error": "On magnetic metals in our tests, it missed measured formation enthalpies by 0.08 eV per atom and volumes by 2% on average."}, "notes": ["A learned potential took the relaxation's first steps, and DFT finished it. No distortion of lower symmetry was looked for, except any that an order of spins or orbitals brings, so the crystal may be unstable against one.", "The values with spin–orbit coupling rest on a further run, with no atom moved and the spins started along c. All the others leave it out.", "The hull is built from a list of measured and predicted phases of these elements, in the same method. Most of those were relaxed by a learned potential and then loosely by DFT, which in a few left the potential's cell as it was.", "In our tests the cohesive energies of 22 transition metals missed by 0.4 eV per atom on average, and a compound carries its elements' errors in proportion.", "The states at the Fermi level are averaged over about 0.1 eV.", "The formation energy is relative to antiferromagnetic δ-Mn (lower in r²SCAN than its usual form), fcc Ir and rhombohedral Sb.", "r²SCAN can give a metal moments that are too large, or that the real one lacks, and can choose the wrong order.", "r²SCAN's large moments on Mn made several metals' volumes over 5% too large in our tests."], "caution": "Some of these results are doubtful; see the notes after them.", "values": {"formation_energy_eV_per_atom": -0.389, "energy_above_hull_meV_per_atom": 32, "cohesive_energy_eV_per_atom": 4.69, "band_gap_eV": 0.0, "states_at_fermi_level_per_eV_per_atom": 0.52, "unenhanced_sommerfeld_coefficient_mJ_per_K2_per_mol_of_atoms": 1.22, "density_g_per_cm3": 10.72, "volume_Å3_per_atom": 19.05, "magnetic_order": "ferromagnetic", "kind_of_order_is_decided_in_this_method": false, "net_moment_μB_per_formula_unit": 3.44, "formation_energy_with_spin_orbit_eV_per_atom": -0.379, "band_gap_with_spin_orbit_eV": 0.0, "states_at_fermi_level_with_spin_orbit_per_eV_per_atom": 0.51, "dimensions_of_bonding": 3, "is_polar": false, "nearest_neighbours_Å": {"Ir–Sb": 2.65, "Mn–Ir": 2.65}, "neighbours": {"Mn": "4 Ir at 2.65 Å and 6 Sb at 3.06 Å", "Ir": "4 Mn at 2.65 Å and 4 Sb at 2.65 Å", "Sb": "4 Ir at 2.65 Å and 6 Mn at 3.06 Å"}, "lowest_mixture_of_other_formulas": [{"formula": "Mn2Ir", "space_group": "Cmcm", "share_of_atoms": 0.5, "formation_energy_eV_per_atom": -0.408, "structure_is_from": "Alexandria"}, {"formula": "IrSb2", "space_group": "P2_1/c", "share_of_atoms": 0.5, "formation_energy_eV_per_atom": -0.434, "structure_is_from": "the Materials Project"}], "energy_above_that_mixture_meV_per_atom": 32}, "measured": ["Measured: saturation moment per atom 1.27 μB (C1_b half-Heusler)."], "structure": {"cell": {"a": 6.114}, "sites": [["Mn", "4a", 0, 0, 0], ["Ir", "4c", 0.25, 0.25, 0.25], ["Sb", "4b", 0.5, 0.5, 0.5]], "relaxed_in": "r²SCAN", "before_relaxation": {"source": "a calculated one from the Materials Project", "space_group": "F-43m", "cell": {"a": 6.116}, "sites": [["Mn", "4a", 0, 0, 0], ["Ir", "4c", 0.25, 0.25, 0.25], ["Sb", "4b", 0.5, 0.5, 0.5]]}}, "notes_on_the_results": {"notes": ["Learned potentials relaxed some other structures of this formula and put them higher, and DFT didn't calculate them. The nearest are in space groups Fm-3m and P4/nmm, and are estimated to lie about 70 and 140 meV per atom higher.", "The relaxed crystal is itself among the listed phases, one from the Materials Project, and the Materials Project or the COD lists a sample in its space group.", "The magnetic order is undecided, since the lowest states are too close to rank with confidence.", "A non-collinear magnetic order, of which none was calculated, is likely to be lower."]}, "run_times": {"relaxation_and_ground_state": ["r²SCAN single point, 6 runs (spin-polarised): from 3 s (3 atoms, 6×6×6 k-mesh) to 59 s (12 atoms, 256 k-points, light settings) on 4 vCPUs (AMD EPYC), summing to 1.9 min.", "r²SCAN single point, 4 runs (spin-polarised): from 14 s (12 atoms, 256 k-points, light settings) to 70 s (12 atoms, 1,024 k-points) on 16 vCPUs, summing to 2.4 min.", "r²SCAN relaxation (3 atoms, 9×9×9 k-mesh, spin-polarised, 5 steps): 25 s on 4 vCPUs (AMD EPYC).", "r²SCAN relaxation, 5 runs (spin-polarised): from 15 s (3 atoms, 15×15×15 k-mesh, 4 steps) to 1.8 min (12 atoms, 180 k-points, 6 steps) on 16 vCPUs, summing to 3.7 min.", "r²SCAN single point with band energies (3 atoms, 16×16×16 k-mesh, bands at 132 k-points, spin-polarised): 40 s on 4 vCPUs (AMD EPYC).", "r²SCAN single point with density of states (3 atoms, 13×13×13 k-mesh, spin-polarised): 24 s on 4 vCPUs (AMD EPYC).", "r²SCAN+SOC single point with density of states (3 atoms, 13×13×13 k-mesh): 3.1 min on 4 vCPUs (AMD EPYC).", "Together these used 2.1 vCPU-hours."]}}